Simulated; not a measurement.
{"formula": "Zr4Cu", "space_group": "I4/m", "property": "orbital make-up of the electronic states", "method": {"name": "r²SCAN, with Löwdin's projections of the states", "program": "our DFT code", "known_error": "In our tests on 61 crystals, our DFT code and VASP agreed within 0.05 eV on a centre and 1 point on a share nine times in ten, but another choice of orbitals often changes a share by 10 to 60% of itself, and typically moves a centre by 0.1 eV, or by 0.3 for an early metal's d and 0.7 for a metal's p."}, "notes": ["Our DFT code projects the states on free atoms' orbitals, made orthogonal by Löwdin's method, and our own script averages over energy, so counts and shares are approximate.", "A shell's centre is the mean energy of the middle 80% of its filled states, over all its element's atoms, and its marks are the means around their 10% and 90% points. Its count includes its share of the bonds, so a formally empty shell has one too.", "Energies are from the Fermi level, and states are counted down to −12 eV, or −17 for Zr 4d. A shell may have gaps between its marks, so its centre is a mean and needn't be a level. Weight in a distant band can pull a mark far out, and the centre too.", "Densities of states are of both spins, and are converged to about 5%, except beside narrow peaks and in dips. Those at the Fermi level are averaged over about 0.1 eV, so beside a steep edge they take in its tail.", "The rest of the states lies in shells that aren't named, such as most elements' outer s, or in no orbital, as between the atoms. Most metals' empty p shells aren't projected on, so their neighbours' counts and shares take in part of that weight."], "values": {"filled_shells": {"Zr 4d": {"electrons_per_atom": 3.1, "centre_eV": -1.45, "lower_mark_eV": -3.4, "upper_mark_eV": -0.3}, "Cu 3d": {"electrons_per_atom": 9.7, "centre_eV": -3.48, "lower_mark_eV": -3.8, "upper_mark_eV": -2.5}}, "states_at_the_fermi_level_per_eV_per_atom": 1.11, "mean_states_per_eV_per_atom_in_ranges_from_the_fermi_level": {"−1.5 to 0 eV": 1.1, "−0.3 to 0 eV": 1.21, "0 to 0.3 eV": 1.08, "0 to 1.5 eV": 1.04}, "shares_at_the_fermi_level_percent": {"Zr 4d": 80, "Cu 3d": 3, "the rest": 17}, "states_at_the_fermi_level_per_eV_per_atom_of_its_element": {"Zr 4d": 1.11, "Cu 3d": 0.14}}, "structure": {"cell": {"a": 8.02, "c": 3.239}, "sites": [["Zr", "8h", 0.2224, 0.4186, 0], ["Cu", "2a", 0, 0, 0]], "relaxed_in": "r²SCAN", "starting_structure": "a calculated one from the Alexandria database"}, "ground_state": {"method": "r²SCAN", "program": "our DFT code", "energy_above_hull_meV_per_atom": 67, "magnetic_order": "none"}, "notes_on_the_results": {"notes": ["Within 1.5 eV of the Fermi level the density of states, per eV and atom and averaged over about 0.1 eV, is highest (1.34) at the upper end of that range. Within 1.5 eV of the Fermi level it is lowest (0.80) at +0.80 eV."]}, "run_times": {"this_property": ["Our DFT code, r²SCAN single point with density of states (5 atoms, 12×12×12 k-mesh, 22×22×22 k-mesh for the density of states): 31 s on 16 vCPUs (AMD EPYC)."]}}